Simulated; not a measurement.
{"formula": "CaInF6", "space_group": "Fm-3m", "property": "relaxed structure and formation energy", "method": {"name": "r²SCAN", "program": "dft", "known_error": "On oxides and halides in our tests, it missed measured formation enthalpies by 0.07 eV per atom and volumes by 1% on average. Its competing phases and elements may have used any of our builds. Put on one zero, their energies agreed within 0.13 meV per atom in nine of ten, but about one magnetic run in fifty ended in another state."}, "notes": ["A learned potential took the relaxation's first steps, and DFT finished it. No distortion of lower symmetry was looked for, except any that an order of spins or orbitals brings, so the crystal may be unstable against one.", "The hull is built from a list of measured and predicted phases of these elements, in the same method. Most of those were relaxed by a learned potential and then loosely by DFT, which in a few left the potential's cell as it was.", "The states at the Fermi level are averaged over about 0.1 eV.", "The formation energy is relative to fcc Ca, tetragonal In and F₂ molecules.", "Our list of phases has no other structure of this formula, so none was compared.", "r²SCAN can give a metal moments that are too large, or that the real one lacks, and can choose the wrong order."], "caution": "Some of these results are doubtful; see the notes after them.", "values": {"formation_energy_eV_per_atom": -2.809, "energy_above_hull_meV_per_atom": 191, "cohesive_energy_eV_per_atom": 4.03, "band_gap_eV": 0.0, "states_at_fermi_level_per_eV_per_atom": 1.12, "unenhanced_sommerfeld_coefficient_mJ_per_K2_per_mol_of_atoms": 2.64, "density_g_per_cm3": 2.78, "volume_Å3_per_atom": 20.06, "magnetic_order": "ferromagnetic", "kind_of_order_is_decided_in_this_method": false, "net_moment_μB_per_formula_unit": 1.0, "dimensions_of_bonding": 3, "is_polar": false, "nearest_neighbours_Å": {"In–F": 2.07, "Ca–F": 2.24}, "neighbours": {"Ca": "6 F at 2.24 Å [CaF₆ octahedron]", "In": "6 F at 2.07 Å [InF₆ octahedron]", "F": "1 In at 2.07 Å and 1 Ca at 2.24 Å"}, "lowest_mixture_of_other_formulas": [{"formula": "InF3", "space_group": "R-3c", "share_of_atoms": 0.5, "formation_energy_eV_per_atom": -2.804, "structure_is_from": "the Materials Project"}, {"formula": "CaF2", "space_group": "Fm-3m", "share_of_atoms": 0.375, "formation_energy_eV_per_atom": -4.245, "structure_is_from": "the Materials Project"}, {"formula": "F2", "space_group": "C2/c", "share_of_atoms": 0.125, "formation_energy_eV_per_atom": -0.048, "structure_is_from": "the Materials Project"}], "energy_above_that_mixture_meV_per_atom": 191}, "structure": {"cell": {"a": 8.626}, "sites": [["Ca", "4a", 0, 0, 0], ["In", "4b", 0.5, 0.5, 0.5], ["F", "24e", 0.26, 0, 0]], "relaxed_in": "r²SCAN", "before_relaxation": {"source": "a calculated one from the Alexandria database", "space_group": "Fm-3m", "cell": {"a": 8.727}, "sites": [["Ca", "4a", 0, 0, 0], ["In", "4b", 0.5, 0.5, 0.5], ["F", "24e", 0.2596, 0, 0]]}}, "notes_on_the_results": {"notes": ["Through its 6 F, Ca shares corners with 6 In. Through its 6 F, In shares corners with 6 Ca.", "The magnetic order is undecided, since the lowest states are too close to rank with confidence.", "The crystal's carriers and moments are those of holes in its anions' p bands. A functional without exact exchange spreads such holes too far, and so can a hybrid on the same symmetric structure. A real crystal would probably trap them, on single anions or in bonds between two, and not be a magnetic metal."]}, "run_times": {"relaxation_and_ground_state": ["The learned potential PET-MAD, first guess at the structure, which DFT may not use (8 atoms): 15 s on 4 vCPUs (AMD EPYC).", "r²SCAN single point, 16 runs: from 5 s (8 atoms, 4×4×4 k-mesh, spin-polarised) to 32 s (16 atoms, 64 k-points, spin-polarised, light settings) on 4 vCPUs (AMD EPYC), summing to 3.6 min.", "r²SCAN single point, 2 runs (16 atoms, 256 k-points, spin-polarised): 14 s each on 16 vCPUs (AMD EPYC).", "r²SCAN relaxation (8 atoms, 6×6×6 k-mesh, spin-polarised, 4 steps): 13 s on 4 vCPUs (AMD EPYC).", "r²SCAN relaxation, 2 runs (16 atoms, 256 k-points, spin-polarised): 20 s (5 steps) and 20 s (6 steps) on 16 vCPUs (AMD EPYC).", "r²SCAN single point with band energies (8 atoms, 8×8×8 k-mesh, bands at 68 k-points, spin-polarised): 9 s on 16 vCPUs (AMD EPYC).", "r²SCAN single point with band energies (8 atoms, 8×8×8 k-mesh, bands at 12 k-points, spin-polarised): 13 s on 4 vCPUs (AMD EPYC).", "Together these used 38 vCPU-minutes."]}}